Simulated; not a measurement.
{"formula": "CuInTe2", "space_group": "I-42d", "property": "sound speeds, the Debye temperature, and rough estimates of the thermal conductivity", "method": {"name": "Christoffel's equation for sound, starting from the crystal as relaxed in r²SCAN+D4", "program": "dft", "run_in": "r²SCAN+D4", "by_quantity": ["Debye temperature, longitudinal speed of sound, transverse speed of sound: r²SCAN+D4, from the elastic constants"], "in_general": "The elastic constants, from strained cells in the ground state's own method, give the speeds and the Debye temperature. Cahill's model gives the conductivity of a glass, and Slack's formula a rough one for the crystal, with no scattering calculated and the anharmonicity guessed from Poisson's ratio. In our test on 51 measured crystals, with r²SCAN's elastic constants, Slack's was typically off by a factor of 2.6, either way. The ground state's own program gives the stresses. Our own scripts fit the elastic constants to them, and apply the published formulas."}, "structure": {"cell": {"a": 6.207, "c": 12.432}, "sites": [["Cu", "4a", 0, 0, 0], ["In", "4b", 0, 0, 0.5], ["Te", "8d", 0.2161, 0.25, 0.125]], "relaxed_in": "r²SCAN+D4", "starting_structure": "a measured one from the Crystallography Open Database"}, "values": {"longitudinal_sound_speed_of_a_polycrystal_in_km/s": 3.65, "shear_sound_speed_of_a_polycrystal_in_km/s": 1.91, "Debye_mean_of_the_sound_speeds_in_km/s": 2.11, "highest_sound_speed_in_any_direction_in_km/s": 3.9, "lowest_sound_speed_in_any_direction_in_km/s": 1.49, "acoustic_impedance_of_a_polycrystal_in_MRayl": 22.0, "Debye_temperature_from_the_elastic_constants_in_K": 203, "least_lattice_thermal_conductivity_at_300_K_by_Cahill's_model_in_W/(m_K)": 0.42, "lattice_thermal_conductivity_at_300_K_by_Slack's_formula_in_W/(m_K)": 2.1}, "notes_on_the_results": {"notes": ["Sound, from the elastic constants by the DFT code's r²SCAN+D4: in a polycrystal 3.65 km/s lengthwise and 1.91 in shear, from a bulk modulus of 51.0 GPa, a shear modulus of 21.9 GPa and a density of 6.01 g/cm³. Its acoustic impedance is 22.0 MRayl.", "The three waves' speeds in km/s are 3.40, 2.25 and 2.24 along a; 3.38, 2.24 and 2.24 along c. Over all directions they range from 1.49 to 3.90.", "Debye temperature: 203 K, from a mean speed of 2.11 km/s, which is over the single crystal's directions and weights the slowest waves most.", "Cahill's model gives 0.42 W/(m K) at 300 K for the conductivity that its lattice would have as a glass, which is roughly the least that it could have.", "Slack's formula gives 2.1 W/(m K) at 300 K, for 8 atoms in the primitive cell and a Grüneisen parameter of 1.85, which is only guessed from Poisson's ratio, 0.31. No scattering of phonons was calculated.", "A scan of these strained cells with the program dftd4 found no sharp step in D4."]}, "run_times": {"this_calculation": ["r²SCAN+D4 relaxation in a fixed cell for the elastic constants, 5 runs (8 atoms, 11×11×11 k-mesh): from 30 s (2 steps) to 10 min (5 steps) on 16 vCPUs, summing to 24 min.", "dftd4, D4 dispersion coefficients under strain (8 atoms): 1 s on 4 vCPUs (AMD EPYC).", "Together these used 6.5 vCPU-hours."]}}